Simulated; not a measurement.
{"step": "a step that breaks Si112–Si199 and H245–H246 and forms Si112–H246, Si189–H245 and Si199–H246, which the search gave in place of the N vacancy + H₂ → 2 H on its cations, in a cell of charge +1", "site": "a vacancy of N", "place": "0.4 Å into the amorphous Si₂N₂O from interface 1, Si(001) under Si₂N₂O", "stack": "Si₂N₂O on Si(001)", "model": "The clean cell has 244 atoms and is 11.5 × 11.5 Å in the plane. It repeats 18 Å of Si and 10 Å of amorphous Si₂N₂O, with no vacuum. In the plane the Si has r²SCAN's lattice constant (a = 5.444 Å). The film is one small, fully bonded network of about 2.9 g/cm³, which stands in for the glass. The channel's atoms with one, two and three bonds to O or N number 2, 6 and 1 at interface 1, and 2, 6 and 1 at interface 2. The cell is one of 48 networks that were annealed by switching bonds under a model of springs, with eight H atoms on chosen sorts of site. The learned potential PET-MAD relaxed the lowest, and r²SCAN chose among eight for a low energy, a clean gap, a small field in the channel and a usual density. The first choice broke bonds as it aged, and this is a later one. The cell was aged until 47 anneals and pushes with PET-MAD proposed nothing that r²SCAN put 0.01 eV lower. r²SCAN then relaxed its atoms and its period. A real interface has many local structures, and this is only one.", "method": "Plane-wave PAW DFT in our DFT code, with waves that fade out about a cutoff of 510 eV and end at 561, the one k-point (¼, ¼, ¼) and 0.01 eV of Gaussian smearing. A model of springs sketched routes for this step, with its possible partners and the sides from which they meet. PET-MAD and another learned potential followed those, and proposed 3 routes. The meta-GGA r²SCAN took a single point at each one's top, and relaxed the ends of each, with all atoms free in a fixed lattice. It ran a climbing-image nudged elastic band of five inner images on 1 of them. The screened hybrid HSE06 then relaxed that route's ends and band again. The values in the double range-separated hybrid HISS are single points on HSE06's structures. A charge's periodic images are removed by this study's own solution of Komsa and Pasquarello's model for layered dielectrics. A band edge is the bulk's in the same functional, lined up by the potential in its layer. Every functional's start, top and end were solved with a search for lower electronic states. This is one step at one site of one model, and another mechanism can be lower. The energies have no vibrations, tunnelling or temperature.", "known_errors": "Against 10 measured activation energies of H₂'s reaction with dangling bonds and of the H's loss, with zero-point terms, HSE06 was 0.35 eV off on average (16% of their size). That missed our marks, but beat predicting no change between like cases. The others' mean misses were: HISS 0.36 eV (17%), r²SCAN 0.39 eV (18%). At the Si and Ge of a channel, its barriers counted from H₂ in the gas were on average 0.33 eV too low (21%), and its energies to free an H atom 0.48 eV too high (18%). Some of the measured barriers count from H₂ dissolved in the oxide, which could move that first error by 0.1 eV (6%) either way. Those are all in Si, SiGe, SiC or SiO₂, and no other material's, passivant's or step's energy was checked. In 162 cases drawn at random, a wider search from another seed found a top over 0.1 eV lower in r²SCAN for 11, by up to 1.05 eV (65% of its barrier). In 124 cases, VASP's r²SCAN barrier on the same structures differed by 0.01 eV on average (0.9%).", "notes": ["The path was begun for the named step, so a more direct one between these ends can be much lower.", "In HSE06 and r²SCAN the step between the relaxed ends differs from its name, as Si112–Si199 also breaks, Si199–H246 also forms and Si199–H245 is parted at both ends.", "In HSE06 and r²SCAN the start's H₂ is stretched, so it is bound to the site and not free.", "In r²SCAN the start lies under 0.03 eV below the top, and so is hardly a minimum."], "conventions": "The reaction energy is the end's less the start's. Each is this route's own local minimum, with the reactants or the products side by side, and their lowest form can lie well under it. Atoms keep their numbers in the clean stack, but for added ones and the site's own H, which follow those, and z runs across the layers. Each near atom is given in one periodic image, so a bond may cross the cell's edge. An IAO charge is an atom's charge in our DFT code's intrinsic atomic orbitals. This thin cell's gap is wider than the bulk's, so it can hold a carrier on atoms that it would leave in a thick layer.", "bonds_in_HSE06": {"broken": ["Si112–Si199", "H245–H246"], "formed": ["Si112–H246", "Si189–H245", "Si199–H246"]}, "barrier_eV": {"HSE06": 0.03, "HISS": 0.07, "r²SCAN": 0.0}, "reverse_barrier_eV": {"HSE06": 1.86, "HISS": 2.09, "r²SCAN": 1.89}, "reaction_energy_eV": {"HSE06": -1.83, "HISS": -2.02, "r²SCAN": -1.89}, "agreement_of_the_functionals": {"spread_of_the_barrier": "0.07 eV, where HSE06's barrier is 0.03 eV", "all_give_the_reaction_energy_one_sign": true}, "paths": {"HSE06": {"distance_along_it_angstrom": [0.0, 0.28, 0.57, 1.06, 1.55, 2.04, 2.56], "uncorrected_energy_eV": [0.0, 0.01, 0.03, -0.37, -1.24, -1.68, -1.81], "lengths_angstrom": {"Si112–Si199": [2.48, 2.5, 2.54, 2.69, 2.98, 3.12, 3.16], "Si112–H246": [2.63, 2.45, 2.23, 1.78, 1.56, 1.57, 1.62], "Si189–H245": [1.87, 1.81, 1.72, 1.52, 1.46, 1.46, 1.47], "Si199–H245": [3.2, 3.09, 2.97, 2.9, 2.98, 2.99, 2.9], "Si199–H246": [2.67, 2.52, 2.38, 2.22, 2.09, 1.82, 1.67], "H245–H246": [0.8, 0.81, 0.84, 1.18, 1.63, 1.97, 2.23]}}, "r²SCAN": {"distance_along_it_angstrom": [0.0, 0.3, 0.75, 1.21, 1.66, 2.13, 2.61], "uncorrected_energy_eV": [0.0, 0.01, -0.14, -0.83, -1.41, -1.76, -1.87], "lengths_angstrom": {"Si112–Si199": [2.48, 2.5, 2.58, 2.75, 3.04, 3.1, 3.16], "Si112–H246": [2.62, 2.39, 1.99, 1.61, 1.54, 1.58, 1.62], "Si189–H245": [1.86, 1.78, 1.6, 1.47, 1.46, 1.46, 1.47], "Si199–H245": [3.21, 3.09, 2.93, 2.95, 3.02, 2.99, 2.91], "Si199–H246": [2.68, 2.53, 2.35, 2.24, 2.07, 1.76, 1.66], "H245–H246": [0.8, 0.82, 0.98, 1.39, 1.73, 2.04, 2.26]}}}, "hydrogen's_vibrations_in_r²SCAN": {"moving_atoms_with_all_others_held": ["H245", "H246"], "harmonic_modes_per_cm": {"start": [335, 460, 544, 885, 1044, 3560], "top": ["126i", 473, 610, 862, 1122, 3249], "end": [700, 813, 884, 1029, 1796, 2272]}, "zero_point_energy_to_add_eV": {"barrier": {"H": -0.032, "D": -0.022}, "reverse_barrier": {"H": -0.073, "D": -0.052}, "reaction_energy": {"H": 0.041, "D": 0.029}}}, "rates": {"about": "Estimates as (kT/h) exp(−barrier/kT), with any zero-point term above, and with no entropy or tunnelling. They are for atoms that already lie as at that end, so the supply of a reactant isn't in them. A barrier under 0.15 eV has none, nor has a path with no top between its ends, or an end that is held or that lies over a dip. The isotope ratio is from the harmonic partition functions of the modes above. An error of 0.1 eV is a factor of 18 at 125 °C, and of 6 at 400 °C.", "reverse at 125 °C": {"log10_per_second": {"HSE06": -9.7, "HISS": -12.6, "r²SCAN": -10.1}, "spread_in_decades": 2.9, "rate_over_that_with_D_for_every_moving_H": 1.7}, "reverse at 400 °C": {"log10_per_second": {"HSE06": -0.2, "HISS": -2.0, "r²SCAN": -0.5}, "spread_in_decades": 1.8, "rate_over_that_with_D_for_every_moving_H": 1.4}}, "electrons_in_HSE06": {"gap of Si, eV": 1.13, "start": {"iao_charges": {"H245": 0.13, "H246": 0.06, "Si112": 0.29, "Si189": 1.58, "Si199": 1.17}}, "top": {"iao_charges": {"H245": 0.04, "H246": 0.11, "Si112": 0.29, "Si189": 1.55, "Si199": 1.2}, "localised orbitals over the valence edge of Si": [{"eV": 1.44, "spin": "both", "filling": 0.0, "largest_shares": {"H246": 0.07, "Si199": 0.06, "Si112": 0.06, "Si103": 0.06}}]}, "end": {"iao_charges": {"H245": -0.14, "H246": -0.19, "Si112": 0.65, "Si189": 1.38, "Si199": 1.44}}}, "ends_in_HSE06": {"start": [{"atom": "H245", "bonds_angstrom": {"H246": 0.796}}, {"atom": "H246", "bonds_angstrom": {"H245": 0.796}}, {"atom": "Si112", "bonds_angstrom": {"N134": 1.794, "Si104": 2.355, "Si199": 2.484, "Si103": 2.494}, "bond_angles_degrees": [91.2, 99.1, 106.0, 107.7, 117.8, 135.6]}, {"atom": "Si189", "bonds_angstrom": {"O237": 1.577, "N161": 1.681, "N146": 1.693}, "bond_angles_degrees": [111.8, 118.5, 122.3]}, {"atom": "Si199", "bonds_angstrom": {"N159": 1.7, "N141": 1.734, "N146": 1.789, "Si112": 2.484}, "bond_angles_degrees": [95.9, 102.9, 112.1, 113.7, 115.2, 115.4]}], "end": [{"atom": "H245", "bonds_angstrom": {"Si189": 1.466}}, {"atom": "H246", "bonds_angstrom": {"Si112": 1.623, "Si199": 1.669}, "bond_angles_degrees": [147.6]}, {"atom": "Si112", "bonds_angstrom": {"H246": 1.623, "N134": 1.754, "Si104": 2.35, "Si103": 2.411}, "bond_angles_degrees": [91.3, 96.5, 113.8, 115.2, 115.4, 120.5]}, {"atom": "Si189", "bonds_angstrom": {"H245": 1.466, "O237": 1.614, "N161": 1.725, "N146": 1.763}, "bond_angles_degrees": [103.6, 108.8, 109.5, 109.9, 110.5, 114.4]}, {"atom": "Si199", "bonds_angstrom": {"N159": 1.658, "H246": 1.669, "N141": 1.699, "N146": 1.704}, "bond_angles_degrees": [92.3, 93.7, 107.8, 112.6, 122.2, 122.3]}]}, "near_atoms_in_HSE06_angstrom": {"start": {"H246": [-0.31, 0.22, 0.15], "H245": [-0.89, 0.38, 0.68], "Si189": [0.39, 1.69, 1.05], "Si112": [1.08, -1.42, -1.36], "Si199": [2.14, -0.65, 0.75], "N146": [1.98, 1.1, 1.09], "O237": [0.18, 2.72, -0.13], "N141": [1.24, -1.69, 1.8], "Si103": [-1.03, -0.91, -2.58], "N161": [-0.46, 1.79, 2.5], "O239": [-2.53, 0.41, 1.85], "Si215": [0.51, -3.02, 0.98], "N134": [0.88, -3.08, -0.69], "O236": [-3.3, 0.1, -0.57], "H119": [-2.66, 2.47, -0.37], "Si196": [-1.97, 1.31, 3.1], "Si190": [-3.83, 0.59, 0.88], "N159": [3.74, -1.19, 0.96], "Si186": [1.25, -1.58, 3.51], "Si109": [0.64, 3.78, -1.35], "Si104": [2.87, -1.04, -2.84], "Si185": [2.88, 2.45, 1.86], "Si211": [0.19, 3.16, 3.28], "O228": [2.47, -0.68, 3.94], "N140": [1.9, 2.94, 3.14], "Si110": [0.77, -4.62, -1.6], "N155": [0.23, 4.46, 2.16], "Si213": [5.06, -0.43, 0.06], "Si188": [4.39, -2.41, 2.09]}, "top, those over 0.1 Å from the start": {"H246": [0.0, 0.0, 0.0], "H245": [-0.61, 0.38, 0.44]}, "end, those over 0.1 Å from the start": {"H246": [1.45, -0.64, -0.41], "H245": [-0.4, 0.37, 0.31], "Si189": [0.28, 1.51, 0.94], "Si112": [0.96, -1.58, -1.64], "Si199": [2.25, -0.54, 1.05], "O237": [0.29, 2.78, -0.05], "Si103": [-1.13, -0.93, -2.65]}}, "run_times": ["r²SCAN relaxation in our DFT code (244 atoms): 43 s on 16 vCPUs (AMD EPYC).", "r²SCAN single point with a search for lower states in our DFT code, 4 runs (244 to 245 atoms): 87 to 337 s each on 16 vCPUs (AMD EPYC, Intel Xeon).", "sketches of the reaction's routes from a model of springs: 4 s on 2 vCPUs (AMD EPYC).", "searches for saddles and their ends with a learned potential, and not DFT (245 atoms): 22 s on one shared H100.", "r²SCAN single point in our DFT code, 3 runs (245 atoms): 54 to 85 s each on 16 vCPUs (AMD EPYC, Intel Xeon).", "r²SCAN relaxation of a reaction's end in our DFT code, 5 runs (245 atoms): 123 to 415 s each on 16 vCPUs (AMD EPYC, Intel Xeon, Intel Xeon 6975P-C).", "search of the reaction's routes with the learned potential PET-MAD (245 atoms): 1,084 s on 16 vCPUs (AMD EPYC).", "r²SCAN relaxation of a reaction's end in our DFT code (245 atoms): 12 s on one H100.", "r²SCAN elastic band in our DFT code (245 atoms): 56 s on one H100.", "HSE06 relaxation in our DFT code (244 atoms): 251 s on 16 vCPUs (AMD EPYC).", "HSE06 single point with a search for lower states in our DFT code (244 atoms): 364 s on 32 vCPUs (AMD EPYC).", "HSE06 relaxation of a reaction's end in our DFT code, 2 runs (245 atoms): 13 to 17 s each on one H100.", "HSE06 elastic band in our DFT code (245 atoms): 81 s on one H100.", "HSE06 single point with a search for lower states in our DFT code, 3 runs (245 atoms): 30 to 31 s each on one H100.", "HISS single point with a search for lower states in our DFT code, 3 runs (245 atoms): 47 to 71 s each on one H100.", "HISS single point with a search for lower states in our DFT code (244 atoms): 365 s on 32 vCPUs (AMD EPYC).", "r²SCAN displacements of hydrogen in our DFT code, 3 runs (245 atoms): 264 to 1,036 s each on 16 vCPUs (AMD EPYC, Intel Xeon)."]}